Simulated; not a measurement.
{"formula": "Sr4PdTi3O12", "space_group": "P-1", "property": "electronic permittivity and Born charges", "method": {"name": "HSE06 perturbation theory, with the ions held, on the structure from r²SCAN", "program": "dft", "known_error": "In our tests of HSE06 on 19 crystals without moments, the electronic permittivity was typically 2% from the measured one, and at worst 35% too low."}, "notes": ["The indices and the reflectance, at normal incidence, hold well below the gap and above the vibrations, and the polarisability is by Clausius and Mossotti's relation. A single permittivity is a mean over directions, and the single index and the reflectance follow from the mean electronic permittivity. The principal indices are listed lowest first, and the birefringence is their spread.", "Tensors have x along a and y in the plane of a and b, and a Born tensor is that of the atom at its site's listed position, with a row for each direction of the field. An element's sites are numbered in the structure's order.", "The structure's stability wasn't tested in HSE06.", "The remaining notes are on the crystal's structure and ground state.", "In our tests on compounds of Rh, Ir, Pd, Pt or Au with oxygen or a halogen, the gap in r²SCAN was typically 30 to 50% narrower than HSE06's, which may itself be too wide."], "caution": "Some of these results are doubtful; see the notes after them.", "values": {"electronic_permittivity": 5.74, "refractive_index": 2.4, "principal_refractive_indices": [2.387, 2.4, 2.4], "birefringence": 0.013, "reflectance_below_the_gap": 0.169, "electronic_polarisability_Å3_per_formula_unit": 34.9, "electronic_permittivity_tensor": [[5.76, 0, 0], [0, 5.76, 0], [0, 0, 5.7]], "born_charges_e": [{"site": "Sr1", "mean": 2.53, "tensor": [[2.45, -0.05, 0], [-0.07, 2.58, 0], [0, 0, 2.57]]}, {"site": "Sr2", "mean": 2.53, "tensor": [[2.58, 0.07, 0], [0.05, 2.45, 0], [0, 0, 2.57]]}, {"site": "Pd", "mean": 4.19, "tensor": [[4.25, 0.18, -0.01], [-0.18, 4.26, 0.01], [-0.01, -0.01, 4.07]]}, {"site": "Ti1", "mean": 7.36, "tensor": [[6.85, -0.2, -0.01], [0.2, 6.86, -0.04], [-0.01, 0.08, 8.38]]}, {"site": "Ti2", "mean": 7.89, "tensor": [[8.44, -0.96, -0.01], [0.96, 8.44, -0.07], [-0.01, 0.04, 6.79]]}, {"site": "Ti3", "mean": 6.82, "tensor": [[6.83, 0.2, 0], [-0.2, 6.83, 0.05], [0, -0.05, 6.8]]}, {"site": "O1", "mean": -2.87, "tensor": [[-1.42, 0, 0], [0, -1.42, 0.01], [0.01, -0.03, -5.76]]}, {"site": "O2", "mean": -2.94, "tensor": [[-3.8, -1.9, 0.01], [-2.23, -3.56, 0.01], [0, -0.01, -1.47]]}, {"site": "O3", "mean": -3.15, "tensor": [[-3.72, 1.77, 0.01], [1.77, -3.71, 0], [-0.01, 0.01, -2.02]]}, {"site": "O4", "mean": -3.15, "tensor": [[-3.71, -1.77, 0], [-1.77, -3.72, 0], [0.01, 0, -2.02]]}, {"site": "O5", "mean": -2.94, "tensor": [[-3.56, 2.23, 0], [1.9, -3.8, 0.02], [0.01, 0, -1.47]]}, {"site": "O6", "mean": -3.15, "tensor": [[-2.0, 0.05, 0], [-0.05, -2.0, -0.01], [0.01, 0, -5.44]]}]}, "structure": {"cell": {"a": 5.515, "b": 5.515, "c": 7.85, "alpha": 90, "beta": 90.06, "gamma": 90}, "sites": [["Sr", "2i", 0.0004, 0.4999, 0.7481], ["Sr", "2i", 0.4995, 0.9997, 0.2519], ["Pd", "1a", 0, 0, 0], ["Ti", "1b", 0, 0, 0.5], ["Ti", "1e", 0.5, 0.5, 0], ["Ti", "1h", 0.5, 0.5, 0.5], ["O", "2i", -0.0001, 0.9955, 0.2528], ["O", "2i", 0.2205, 0.2853, 0.002], ["O", "2i", 0.2339, 0.7337, 0.5018], ["O", "2i", 0.2663, 0.2339, 0.4982], ["O", "2i", 0.2853, 0.7795, 0.9979], ["O", "2i", 0.5, 0.4963, 0.7497]], "relaxed_in": "r²SCAN", "starting_structure": "a guess, made by putting other elements into another crystal's structure, and relaxing or resizing it with learned potentials"}, "ground_state": {"method": "r²SCAN", "program": "dft", "energy_above_hull_meV_per_atom": 0, "magnetic_order": "none"}, "notes_on_the_results": {"notes": ["Where the gap without exact exchange is narrow or closed, as it is here, HSE06's electronic permittivity can be far off.", "The remaining notes are on the crystal's structure and ground state.", "The crystal's structure is within 0.1 Å of space group P4/m."]}, "run_times": {"this_property": ["HSE06 single point (20 atoms, 36 k-points): 19 s on 16 vCPUs (AMD EPYC).", "HSE06 DFPT permittivity and Born charges with their ground state (20 atoms, 36 k-points, further k-points of its own for the field's response): 5.4 min on 32 vCPUs (AMD EPYC).", "Together these used 3.0 vCPU-hours."]}}